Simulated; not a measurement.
{"material": "amorphous B₂Hf₂O₇ on InP", "family": "amorphous insulators on silicon, germanium and other cubic channels", "design": {"channel": "InP", "host": "Hf", "guest": "B", "share": 0.5, "nitrogen": 0}, "what": "one periodic stack of amorphous B₂Hf₂O₇ and InP(001), with two interfaces", "formula": "Hf28In48B28O110P40", "method": "A stack is periodic, with two abrupt interfaces on InP(001), and has no native oxide, interlayer, hydrogen or fixed charge. Both of the channel's faces end in In. The insulator has just enough extra anions to take the electrons of the faces' cut bonds. The insulator was melted and quenched between the faces by the learned potential PET-MAD, with every mass set to 25 u, under restraints that keep the channel whole, its back bonds free of anions, the anions apart and the film unpolarised. Then r²SCAN relaxed it for up to about eight steps at one k-point, with the channel's inner planes held, and lined up the two sides by the potentials at their atoms. The insulator's edges are medians over 6 cells of the glass alone, which PET-MAD quenched and r²SCAN relaxed. They are from PBE0 with 1/ε∞ of exact exchange, in one snapshot of PET-MAD's zero-point and 300 K vibrations. The channel's edges are HSE06's at r²SCAN's lattice, with the valence edge raised as spin–orbit coupling raises r²SCAN's. The code is our DFT code, but for the channel's lattice and spin–orbit shift and the glass's ε∞, which are VASP's.", "check_against_measurements": {"summary": "This method failed its check, against internal photoemission from one group on 12 channels and photoemission from seven groups on silicon. Between channels, a change in the insulator's conduction edge over the channel's valence edge was 0.68 eV off (root mean square), where 0.5 was allowed and predicting no change gives 0.70. A change of insulator was 0.69 eV off for electrons, against 0.64, and 0.87 for holes, against 0.92. Without silica, both were about twice as far off as predicting no change. Against internal photoemission, the conduction edges of insulators other than silica lay 0.5 eV too low on silicon, on average, and 0.5 eV too high on germanium. Barriers for holes were 0.7 eV too high on average, and Al₂O₃'s and HfO₂'s on silicon 0.9 to 2.3 eV too high. Nine of the alloy channels weren't compared, SiGe among them. The channel's gap, which the barrier for electrons subtracts, is unchecked, as are the density, the permittivity and the bonds.", "properties": {}}, "caveats": ["The potential feels no long-range field, and it sets where the ions near the interface end up, and so the interface's dipole. Melting eight pairs again in r²SCAN moved their mean barriers by up to 0.7 eV, and the standard errors leave that out.", "A stack has a gap if r²SCAN gives it over 0.3 eV at its one k-point. The others are averaged in, and the mean is unsound if they are the majority.", "By our own rule, a cell is partly crystallised if its cations' strongest Bragg peak is over half a perfect crystal's. Glassy ones have 0.15 to 0.4 of it, and some lie between.", "The hybrid's gaps of these glasses can miss those of real films by about 2 eV either way. Silica's is 9.9 eV against a measured 8.9 (Afanas'ev and Stesmans, 2000)."], "this_stack": {"electron_barrier_ev": 3.903, "hole_barrier_ev": 2.09, "r2scan_gap_at_one_k_point_ev": 0.115}, "mean_of_all_stacks": {"electron_barrier_ev": 3.438, "hole_barrier_ev": 2.556, "percent_with_a_gap": 90.0}, "partly_crystallised": false, "strongest_bragg_peak_of_the_cations": 0.21, "mean_atom_of_the_channel_faces": {"bonds_to_insulator_anions": 2.562, "bonds_to_insulator_cations": 0.0, "bonds_along_the_face": 0.125, "share_with_under_four_bonds": 0.0}, "largest_force_left_ev_angstrom": 0.076, "quench_ps": 14.1, "structure_from_learned_potential": {"lattice_angstrom": [[11.81, 0.0, 0.0], [0.0, 11.81, 0.0], [0.0, 0.0, 33.61]], "sites_fractional": [["In", 0.9922, 0.9928, 0.4342], ["In", 0.2925, 0.2273, 0.4471], ["In", 0.9828, 0.4697, 0.4444], ["In", 0.2599, 0.7695, 0.434], ["In", 0.5132, 0.0064, 0.4431], ["In", 0.7666, 0.3432, 0.4581], ["In", 0.5036, 0.4868, 0.4467], ["In", 0.7584, 0.7513, 0.4315], ["P", 0.1344, 0.3575, 0.4037], ["P", 0.3852, 0.1151, 0.3912], ["P", 0.1233, 0.8731, 0.3901], ["P", 0.3786, 0.6191, 0.3993], ["P", 0.6304, 0.3808, 0.3962], ["P", 0.8659, 0.1362, 0.4011], ["P", 0.6275, 0.8784, 0.3929], ["P", 0.8841, 0.6123, 0.3946], ["In", 0.0012, 0.2466, 0.3558], ["In", 0.2506, 0.0016, 0.3499], ["In", 0.9977, 0.744, 0.3505], ["In", 0.246, 0.4941, 0.3561], ["In", 0.5053, 0.2538, 0.3525], ["In", 0.7564, 0.0084, 0.353], ["In", 0.4991, 0.7479, 0.3529], ["In", 0.7498, 0.5, 0.3512], ["P", 0.125, 0.125, 0.3074], ["P", 0.375, 0.375, 0.3074], ["P", 0.125, 0.625, 0.3074], ["P", 0.375, 0.875, 0.3074], ["P", 0.625, 0.125, 0.3074], ["P", 0.875, 0.375, 0.3074], ["P", 0.625, 0.625, 0.3074], ["P", 0.875, 0.875, 0.3074], ["In", 0.0, 0.0, 0.2635], ["In", 0.25, 0.25, 0.2635], ["In", 0.0, 0.5, 0.2635], ["In", 0.25, 0.75, 0.2635], ["In", 0.5, 0.0, 0.2635], ["In", 0.75, 0.25, 0.2635], ["In", 0.5, 0.5, 0.2635], ["In", 0.75, 0.75, 0.2635], ["P", 0.125, 0.375, 0.2196], ["P", 0.375, 0.125, 0.2196], ["P", 0.125, 0.875, 0.2196], ["P", 0.375, 0.625, 0.2196], ["P", 0.625, 0.375, 0.2196], ["P", 0.875, 0.125, 0.2196], ["P", 0.625, 0.875, 0.2196], ["P", 0.875, 0.625, 0.2196], ["In", 0.0, 0.25, 0.1757], ["In", 0.25, 0.0, 0.1757], ["In", 0.0, 0.75, 0.1757], ["In", 0.25, 0.5, 0.1757], ["In", 0.5, 0.25, 0.1757], ["In", 0.75, 0.0, 0.1757], ["In", 0.5, 0.75, 0.1757], ["In", 0.75, 0.5, 0.1757], ["P", 0.125, 0.125, 0.1318], ["P", 0.375, 0.375, 0.1318], ["P", 0.125, 0.625, 0.1318], ["P", 0.375, 0.875, 0.1318], ["P", 0.625, 0.125, 0.1318], ["P", 0.875, 0.375, 0.1318], ["P", 0.625, 0.625, 0.1318], ["P", 0.875, 0.875, 0.1318], ["In", 0.0033, 0.9908, 0.0857], ["In", 0.2497, 0.2518, 0.0887], ["In", 0.0038, 0.4975, 0.0856], ["In", 0.2428, 0.7512, 0.0863], ["In", 0.4977, 0.0022, 0.0922], ["In", 0.7529, 0.2499, 0.0866], ["In", 0.51, 0.4869, 0.0907], ["In", 0.7631, 0.7428, 0.0894], ["P", 0.133, 0.371, 0.0393], ["P", 0.3814, 0.1269, 0.0493], ["P", 0.1225, 0.8691, 0.0371], ["P", 0.372, 0.6042, 0.0514], ["P", 0.6268, 0.3736, 0.0412], ["P", 0.8711, 0.1149, 0.0412], ["P", 0.6313, 0.8794, 0.0535], ["P", 0.8908, 0.6347, 0.041], ["In", 0.0352, 0.207, 0.004], ["In", 0.2789, 0.995, 0.0019], ["In", 0.9896, 0.7638, 0.9794], ["In", 0.2902, 0.4752, 0.9972], ["In", 0.5009, 0.2351, 0.9974], ["In", 0.71, 0.0129, 0.0028], ["In", 0.5075, 0.7392, 0.0213], ["In", 0.7348, 0.5333, 0.0049], ["Hf", 0.2097, 0.8185, 0.5441], ["O", 0.9711, 0.905, 0.9397], ["O", 0.9333, 0.9776, 0.5002], ["O", 0.597, 0.1076, 0.9693], ["B", 0.6265, 0.2276, 0.764], ["O", 0.6594, 0.6385, 0.5587], ["O", 0.1511, 0.4695, 0.73], ["O", 0.4228, 0.4089, 0.7787], ["Hf", 0.0865, 0.0362, 0.5871], ["O", 0.3322, 0.3678, 0.8871], ["O", 0.279, 0.7562, 0.5936], ["O", 0.3652, 0.7658, 0.7442], ["O", 0.6756, 0.3025, 0.793], ["B", 0.1687, 0.0666, 0.4987], ["O", 0.0805, 0.5684, 0.6743], ["Hf", 0.1503, 0.5453, 0.7807], ["Hf", 0.1422, 0.6565, 0.6162], ["O", 0.0855, 0.8602, 0.5847], ["O", 0.85, 0.6698, 0.9505], ["O", 0.1311, 0.6579, 0.5472], ["O", 0.844, 0.9534, 0.8497], ["B", 0.1794, 0.2425, 0.5408], ["O", 0.9753, 0.67, 0.6092], ["O", 0.1971, 0.1826, 0.5039], ["O", 0.6618, 0.9994, 0.4785], ["O", 0.5534, 0.4879, 0.9097], ["O", 0.1321, 0.0833, 0.9733], ["O", 0.6253, 0.6627, 0.9817], ["O", 0.7295, 0.5711, 0.7991], ["B", 0.2084, 0.9905, 0.6506], ["O", 0.9771, 0.0925, 0.9046], ["O", 0.3172, 0.2915, 0.7032], ["Hf", 0.5187, 0.2549, 0.5042], ["Hf", 0.7038, 0.6345, 0.7431], ["O", 0.0037, 0.4561, 0.9573], ["O", 0.3935, 0.8706, 0.4589], ["Hf", 0.6325, 0.5237, 0.849], ["O", 0.5094, 0.6715, 0.6692], ["O", 0.4726, 0.1726, 0.8987], ["O", 0.2588, 0.4562, 0.8176], ["O", 0.9187, 0.8821, 0.6447], ["O", 0.4086, 0.3483, 0.4665], ["O", 0.5847, 0.1765, 0.625], ["O", 0.6208, 0.4061, 0.4925], ["B", 0.3732, 0.4889, 0.8033], ["B", 0.4336, 0.833, 0.4959], ["O", 0.3662, 0.3323, 0.9724], ["Hf", 0.9034, 0.5938, 0.8234], ["O", 0.1394, 0.6949, 0.8186], ["O", 0.7923, 0.8075, 0.8894], ["O", 0.9713, 0.5976, 0.7672], ["O", 0.1529, 0.3275, 0.9281], ["O", 0.7138, 0.797, 0.7482], ["B", 0.3912, 0.6984, 0.775], ["O", 0.609, 0.3212, 0.9453], ["B", 0.8772, 0.0305, 0.533], ["Hf", 0.9015, 0.8071, 0.5896], ["Hf", 0.3079, 0.2392, 0.9249], ["O", 0.5427, 0.7899, 0.4959], ["O", 0.1723, 0.3884, 0.666], ["O", 0.7094, 0.3984, 0.5706], ["B", 0.6442, 0.7338, 0.582], ["B", 0.135, 0.4736, 0.6895], ["O", 0.8712, 0.7601, 0.8251], ["O", 0.3355, 0.5939, 0.7794], ["O", 0.24, 0.0326, 0.6157], ["O", 0.9915, 0.389, 0.8928], ["O", 0.2125, 0.112, 0.8919], ["O", 0.5854, 0.2748, 0.731], ["O", 0.0773, 0.7985, 0.6781], ["B", 0.0347, 0.3612, 0.9322], ["O", 0.5587, 0.1488, 0.5511], ["Hf", 0.7089, 0.0146, 0.8079], ["O", 0.7136, 0.1654, 0.8458], ["O", 0.8796, 0.2791, 0.5878], ["O", 0.6574, 0.6468, 0.4654], ["Hf", 0.4694, 0.0049, 0.9194], ["B", 0.7955, 0.3358, 0.5799], ["O", 0.343, 0.7105, 0.8841], ["Hf", 0.3794, 0.5278, 0.8939], ["O", 0.1528, 0.742, 0.94], ["O", 0.8054, 0.1496, 0.9287], ["O", 0.9651, 0.2589, 0.9479], ["O", 0.3534, 0.589, 0.9523], ["O", 0.6122, 0.6769, 0.8771], ["O", 0.4634, 0.7314, 0.804], ["O", 0.0438, 0.4798, 0.8236], ["O", 0.429, 0.1289, 0.4792], ["O", 0.2331, 0.3404, 0.5455], ["O", 0.9018, 0.8325, 0.4567], ["O", 0.1413, 0.7222, 0.7501], ["O", 0.5597, 0.5637, 0.7273], ["Hf", 0.6791, 0.7467, 0.9326], ["O", 0.495, 0.5923, 0.5002], ["Hf", 0.2487, 0.7927, 0.703], ["B", 0.6295, 0.4285, 0.9326], ["B", 0.1181, 0.6427, 0.5067], ["O", 0.9023, 0.7932, 0.5279], ["O", 0.5362, 0.7606, 0.5941], ["B", 0.568, 0.6791, 0.4883], ["O", 0.1643, 0.9949, 0.5312], ["O", 0.3784, 0.8347, 0.9958], ["O", 0.1112, 0.1903, 0.567], ["O", 0.0675, 0.5603, 0.4869], ["O", 0.5145, 0.8229, 0.9275], ["O", 0.2034, 0.545, 0.8902], ["B", 0.1374, 0.7713, 0.7877], ["Hf", 0.9726, 0.6731, 0.712], ["O", 0.6236, 0.8893, 0.8282], ["O", 0.7366, 0.7937, 0.5933], ["O", 0.1451, 0.0502, 0.8281], ["O", 0.3694, 0.8421, 0.5279], ["Hf", 0.1196, 0.9876, 0.9231], ["O", 0.0841, 0.9908, 0.6535], ["Hf", 0.5852, 0.4942, 0.5461], ["O", 0.324, 0.3024, 0.6327], ["O", 0.2462, 0.533, 0.6044], ["B", 0.8138, 0.86, 0.7488], ["O", 0.6193, 0.1173, 0.7742], ["O", 0.2777, 0.9255, 0.9352], ["Hf", 0.4505, 0.3693, 0.7236], ["O", 0.8224, 0.6057, 0.7051], ["O", 0.9106, 0.8155, 0.7337], ["Hf", 0.1424, 0.6996, 0.8814], ["O", 0.3711, 0.1046, 0.9587], ["O", 0.4551, 0.5204, 0.8375], ["Hf", 0.3367, 0.4015, 0.5867], ["B", 0.7083, 0.093, 0.4934], ["B", 0.502, 0.578, 0.6909], ["O", 0.9175, 0.0074, 0.5699], ["Hf", 0.4161, 0.6707, 0.618], ["B", 0.1725, 0.1358, 0.8535], ["B", 0.1376, 0.9368, 0.8311], ["O", 0.1259, 0.8823, 0.8676], ["O", 0.2687, 0.9439, 0.6804], ["O", 0.1494, 0.0369, 0.461], ["O", 0.6524, 0.3436, 0.8619], ["O", 0.8006, 0.5218, 0.8669], ["O", 0.2774, 0.6862, 0.6621], ["O", 0.9864, 0.6359, 0.8807], ["Hf", 0.8958, 0.53, 0.9185], ["O", 0.4653, 0.5303, 0.5901], ["O", 0.4687, 0.3575, 0.5492], ["B", 0.0216, 0.8897, 0.6597], ["O", 0.4391, 0.4855, 0.6805], ["O", 0.6744, 0.1999, 0.4799], ["O", 0.1744, 0.7387, 0.488], ["B", 0.8336, 0.8344, 0.8519], ["O", 0.7885, 0.0964, 0.5238], ["B", 0.6835, 0.2712, 0.8315], ["B", 0.9102, 0.8593, 0.4965], ["B", 0.9197, 0.1732, 0.9254], ["Hf", 0.1496, 0.3956, 0.8635], ["Hf", 0.334, 0.764, 0.9434], ["Hf", 0.5009, 0.8048, 0.854], ["Hf", 0.8252, 0.9738, 0.9109], ["B", 0.5731, 0.1618, 0.589], ["O", 0.1398, 0.8831, 0.7945], ["O", 0.7443, 0.8911, 0.958], ["O", 0.8119, 0.9632, 0.7667], ["O", 0.1587, 0.2419, 0.8419], ["O", 0.42, 0.9453, 0.8688], ["O", 0.6444, 0.0185, 0.9017], ["B", 0.2712, 0.3243, 0.6678], ["O", 0.7344, 0.4763, 0.9431], ["Hf", 0.6396, 0.1921, 0.9049]]}, "structure_after_r2scan": {"lattice_angstrom": [[11.81, 0.0, 0.0], [0.0, 11.81, 0.0], [0.0, 0.0, 33.61]], "sites_fractional": [["In", 0.9927, 0.9989, 0.435], ["In", 0.2786, 0.2283, 0.4467], ["In", 0.9742, 0.476, 0.4477], ["In", 0.2584, 0.7702, 0.434], ["In", 0.5029, 0.0168, 0.4432], ["In", 0.7574, 0.356, 0.4639], ["In", 0.4955, 0.4937, 0.4471], ["In", 0.7491, 0.7548, 0.4329], ["P", 0.1268, 0.3629, 0.404], ["P", 0.3802, 0.1218, 0.3897], ["P", 0.1214, 0.8766, 0.3908], ["P", 0.375, 0.6205, 0.3974], ["P", 0.6294, 0.3822, 0.3962], ["P", 0.8657, 0.1363, 0.3987], ["P", 0.6221, 0.8827, 0.3925], ["P", 0.879, 0.6166, 0.3958], ["In", 0.0007, 0.2494, 0.3552], ["In", 0.2502, 0.0005, 0.3496], ["In", 0.9963, 0.7442, 0.3516], ["In", 0.2433, 0.4922, 0.356], ["In", 0.5069, 0.2561, 0.3524], ["In", 0.7547, 0.0069, 0.3528], ["In", 0.4988, 0.7485, 0.3527], ["In", 0.7506, 0.5006, 0.3516], ["P", 0.125, 0.125, 0.3074], ["P", 0.375, 0.375, 0.3074], ["P", 0.125, 0.625, 0.3074], ["P", 0.375, 0.875, 0.3074], ["P", 0.625, 0.125, 0.3074], ["P", 0.875, 0.375, 0.3074], ["P", 0.625, 0.625, 0.3074], ["P", 0.875, 0.875, 0.3074], ["In", 0.0, 0.0, 0.2635], ["In", 0.25, 0.25, 0.2635], ["In", 0.0, 0.5, 0.2635], ["In", 0.25, 0.75, 0.2635], ["In", 0.5, 0.0, 0.2635], ["In", 0.75, 0.25, 0.2635], ["In", 0.5, 0.5, 0.2635], ["In", 0.75, 0.75, 0.2635], ["P", 0.125, 0.375, 0.2196], ["P", 0.375, 0.125, 0.2196], ["P", 0.125, 0.875, 0.2196], ["P", 0.375, 0.625, 0.2196], ["P", 0.625, 0.375, 0.2196], ["P", 0.875, 0.125, 0.2196], ["P", 0.625, 0.875, 0.2196], ["P", 0.875, 0.625, 0.2196], ["In", 0.0, 0.25, 0.1757], ["In", 0.25, 0.0, 0.1757], ["In", 0.0, 0.75, 0.1757], ["In", 0.25, 0.5, 0.1757], ["In", 0.5, 0.25, 0.1757], ["In", 0.75, 0.0, 0.1757], ["In", 0.5, 0.75, 0.1757], ["In", 0.75, 0.5, 0.1757], ["P", 0.125, 0.125, 0.1318], ["P", 0.375, 0.375, 0.1318], ["P", 0.125, 0.625, 0.1318], ["P", 0.375, 0.875, 0.1318], ["P", 0.625, 0.125, 0.1318], ["P", 0.875, 0.375, 0.1318], ["P", 0.625, 0.625, 0.1318], ["P", 0.875, 0.875, 0.1318], ["In", 0.0001, 0.9945, 0.0854], ["In", 0.2491, 0.252, 0.0884], ["In", 0.9976, 0.5042, 0.0856], ["In", 0.2403, 0.7537, 0.086], ["In", 0.4932, 0.0066, 0.0912], ["In", 0.7488, 0.2539, 0.0866], ["In", 0.5017, 0.496, 0.0894], ["In", 0.7596, 0.7456, 0.0888], ["P", 0.1269, 0.3746, 0.041], ["P", 0.3789, 0.1312, 0.0466], ["P", 0.1177, 0.8727, 0.0365], ["P", 0.366, 0.6114, 0.0472], ["P", 0.6266, 0.3841, 0.041], ["P", 0.8657, 0.1202, 0.0409], ["P", 0.6271, 0.8819, 0.0526], ["P", 0.8891, 0.6432, 0.0394], ["In", 0.0224, 0.222, 0.0034], ["In", 0.2652, 0.003, 1.0], ["In", 0.9807, 0.7775, 0.9768], ["In", 0.2748, 0.4696, 0.9958], ["In", 0.5042, 0.2495, 0.9981], ["In", 0.7066, 0.0168, 0.0022], ["In", 0.5017, 0.7498, 0.0167], ["In", 0.7303, 0.5465, 0.0034], ["Hf", 0.2013, 0.8379, 0.5436], ["O", 0.9621, 0.9207, 0.9371], ["O", 0.9244, 0.9867, 0.4978], ["O", 0.5846, 0.1096, 0.9713], ["B", 0.6045, 0.2386, 0.7603], ["O", 0.6398, 0.6496, 0.5542], ["O", 0.1328, 0.4928, 0.7264], ["O", 0.4138, 0.4326, 0.7746], ["Hf", 0.0657, 0.0526, 0.5875], ["O", 0.3243, 0.3808, 0.886], ["O", 0.2718, 0.7752, 0.5912], ["O", 0.3427, 0.7907, 0.7453], ["O", 0.6558, 0.3169, 0.7877], ["B", 0.1598, 0.0874, 0.5005], ["O", 0.0681, 0.59, 0.67], ["Hf", 0.137, 0.5594, 0.7786], ["Hf", 0.1253, 0.6836, 0.615], ["O", 0.0743, 0.8748, 0.585], ["O", 0.8464, 0.6828, 0.9482], ["O", 0.118, 0.6776, 0.5463], ["O", 0.8288, 0.9686, 0.8449], ["B", 0.1527, 0.2621, 0.5421], ["O", 0.9582, 0.6875, 0.6073], ["O", 0.1883, 0.2022, 0.5067], ["O", 0.6528, 0.0076, 0.4766], ["O", 0.5464, 0.5015, 0.908], ["O", 0.1202, 0.104, 0.9726], ["O", 0.6209, 0.673, 0.9785], ["O", 0.7177, 0.5786, 0.7961], ["B", 0.1835, 0.0189, 0.6521], ["O", 0.9593, 0.1127, 0.9016], ["O", 0.3, 0.3146, 0.7011], ["Hf", 0.5007, 0.2627, 0.5043], ["Hf", 0.6927, 0.6276, 0.7382], ["O", 0.9977, 0.4711, 0.9558], ["O", 0.394, 0.8719, 0.4552], ["Hf", 0.622, 0.5407, 0.8465], ["O", 0.4977, 0.6885, 0.669], ["O", 0.4675, 0.1891, 0.9004], ["O", 0.2473, 0.4648, 0.8133], ["O", 0.8994, 0.8987, 0.6422], ["O", 0.4, 0.3507, 0.4616], ["O", 0.5625, 0.2236, 0.6243], ["O", 0.6064, 0.4134, 0.4937], ["B", 0.3599, 0.5065, 0.8006], ["B", 0.4251, 0.8453, 0.4948], ["O", 0.3601, 0.3295, 0.9718], ["Hf", 0.8905, 0.6054, 0.821], ["O", 0.1202, 0.7089, 0.8164], ["O", 0.788, 0.8241, 0.8864], ["O", 0.9558, 0.6116, 0.7652], ["O", 0.1474, 0.3449, 0.9262], ["O", 0.6903, 0.7888, 0.7432], ["B", 0.3603, 0.7259, 0.7777], ["O", 0.6038, 0.3352, 0.9434], ["B", 0.8661, 0.0411, 0.5298], ["Hf", 0.8811, 0.8219, 0.5883], ["Hf", 0.3053, 0.244, 0.9226], ["O", 0.5303, 0.7957, 0.4986], ["O", 0.1523, 0.4064, 0.663], ["O", 0.6873, 0.4091, 0.5737], ["B", 0.6238, 0.7425, 0.5791], ["B", 0.1189, 0.4942, 0.6859], ["O", 0.8588, 0.773, 0.8217], ["O", 0.3187, 0.6137, 0.7778], ["O", 0.2156, 0.0633, 0.6173], ["O", 0.9838, 0.4028, 0.8911], ["O", 0.2007, 0.1272, 0.889], ["O", 0.5618, 0.2828, 0.7268], ["O", 0.0588, 0.8189, 0.6766], ["B", 0.0293, 0.3769, 0.9308], ["O", 0.5492, 0.1662, 0.5522], ["Hf", 0.6889, 0.0254, 0.8051], ["O", 0.7022, 0.1826, 0.8405], ["O", 0.8441, 0.28, 0.5966], ["O", 0.6381, 0.6528, 0.4638], ["Hf", 0.4794, 0.0166, 0.9239], ["B", 0.7661, 0.3422, 0.5867], ["O", 0.3371, 0.7306, 0.8928], ["Hf", 0.3708, 0.5391, 0.8929], ["O", 0.1226, 0.7167, 0.9406], ["O", 0.7918, 0.1749, 0.9269], ["O", 0.958, 0.2745, 0.9468], ["O", 0.3323, 0.5827, 0.952], ["O", 0.6031, 0.6908, 0.8742], ["O", 0.4079, 0.7654, 0.8113], ["O", 0.0316, 0.492, 0.8213], ["O", 0.4136, 0.1336, 0.4798], ["O", 0.1971, 0.364, 0.5484], ["O", 0.8943, 0.84, 0.4548], ["O", 0.1208, 0.7406, 0.7482], ["O", 0.5524, 0.5525, 0.7194], ["Hf", 0.6788, 0.7576, 0.9292], ["O", 0.477, 0.5992, 0.4994], ["Hf", 0.2288, 0.8204, 0.7034], ["B", 0.6226, 0.4434, 0.9312], ["B", 0.1127, 0.659, 0.506], ["O", 0.8861, 0.8037, 0.5261], ["O", 0.5167, 0.7654, 0.5922], ["B", 0.5529, 0.6854, 0.4893], ["O", 0.1491, 0.0131, 0.5317], ["O", 0.385, 0.8501, 0.9865], ["O", 0.0772, 0.2058, 0.5647], ["O", 0.0689, 0.5752, 0.4846], ["O", 0.5378, 0.849, 0.9232], ["O", 0.2005, 0.5656, 0.8812], ["B", 0.1158, 0.787, 0.786], ["Hf", 0.9588, 0.685, 0.7098], ["O", 0.5988, 0.9065, 0.827], ["O", 0.7173, 0.802, 0.5902], ["O", 0.119, 0.0648, 0.8277], ["O", 0.3559, 0.8735, 0.524], ["Hf", 0.1023, 0.0122, 0.9223], ["O", 0.0594, 0.012, 0.6531], ["Hf", 0.5659, 0.5028, 0.5478], ["O", 0.3024, 0.3176, 0.6303], ["O", 0.2373, 0.5605, 0.6048], ["B", 0.7843, 0.8605, 0.7438], ["O", 0.5988, 0.1293, 0.7718], ["O", 0.2181, 0.9103, 0.943], ["Hf", 0.4373, 0.3907, 0.7198], ["O", 0.8143, 0.6071, 0.7014], ["O", 0.8838, 0.8241, 0.7278], ["Hf", 0.1232, 0.7145, 0.8793], ["O", 0.3504, 0.0965, 0.9534], ["O", 0.4414, 0.539, 0.8353], ["Hf", 0.3146, 0.4208, 0.5859], ["B", 0.6971, 0.104, 0.4906], ["B", 0.4848, 0.5894, 0.6869], ["O", 0.8993, 0.0163, 0.5671], ["Hf", 0.3967, 0.6799, 0.619], ["B", 0.1571, 0.1508, 0.8512], ["B", 0.116, 0.9509, 0.8302], ["O", 0.1109, 0.8945, 0.8663], ["O", 0.2429, 0.9741, 0.6823], ["O", 0.146, 0.0625, 0.4614], ["O", 0.6399, 0.3591, 0.8571], ["O", 0.7883, 0.5351, 0.8656], ["O", 0.2606, 0.7185, 0.6615], ["O", 0.9726, 0.6481, 0.8775], ["Hf", 0.8878, 0.5417, 0.9169], ["O", 0.4515, 0.5385, 0.591], ["O", 0.439, 0.3709, 0.5454], ["B", 0.0003, 0.9088, 0.6589], ["O", 0.4076, 0.5093, 0.6759], ["O", 0.6562, 0.2083, 0.4773], ["O", 0.171, 0.7538, 0.4875], ["B", 0.8241, 0.8497, 0.8482], ["O", 0.7822, 0.1118, 0.5188], ["B", 0.669, 0.2867, 0.826], ["B", 0.8991, 0.868, 0.4947], ["B", 0.906, 0.194, 0.9236], ["Hf", 0.1411, 0.4092, 0.861], ["Hf", 0.2926, 0.7563, 0.9486], ["Hf", 0.4832, 0.8259, 0.8583], ["Hf", 0.8135, 0.9928, 0.9074], ["B", 0.5561, 0.1916, 0.5897], ["O", 0.1151, 0.8988, 0.7933], ["O", 0.7436, 0.9067, 0.9551], ["O", 0.7761, 0.9628, 0.7619], ["O", 0.1495, 0.2567, 0.8385], ["O", 0.4044, 0.9636, 0.8762], ["O", 0.6435, 0.0429, 0.8981], ["B", 0.2518, 0.3428, 0.6658], ["O", 0.7275, 0.491, 0.9414], ["Hf", 0.6334, 0.2153, 0.8995]]}, "definitions": "The barrier for holes is the channel's valence edge less the insulator's, and that for electrons is the insulator's conduction edge less the channel's. By our own rule, the glass's valence edge passes over one filled level for every 20 anions, which in oxides usually puts it 0.2 to 0.7 eV under the highest, and with nitrogen can put it further. Its conduction edge passes over up to as many empty levels that are spread over fewer than ten atoms.", "run_times": ["r²SCAN and HSE06 on the channel's crystal in our DFT code (8 atoms): 28 s on 16 vCPUs (AMD EPYC).", "melt, quench and vibrations of the glass with PET-MAD, 6 runs (110 atoms): 899 to 1,088 s each on 4 vCPUs (Intel Xeon).", "r²SCAN relaxation of the glass in our DFT code, 6 runs (110 atoms): 247 to 1,365 s each on 16 vCPUs (AMD EPYC, Intel Xeon).", "levels of the glass in our DFT code, once with HSE06 and twice with dielectric-dependent PBE0, 6 runs (110 atoms): 320 to 625 s each on 16 vCPUs (AMD EPYC, Intel Xeon).", "melt and quench of the insulator on the channel with PET-MAD, 10 runs (254 atoms): 606 to 1,537 s each on 16 vCPUs (AMD EPYC, Intel Xeon).", "r²SCAN relaxation of the stack in our DFT code, 10 runs (254 atoms): 384 to 1,019 s each on 16 vCPUs (Intel Xeon)."]}